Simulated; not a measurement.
{"formula": "MgCo2RuC", "space_group": "P4/mmm", "property": "relaxed structure and formation energy", "method": {"name": "r²SCAN", "program": "dft", "known_error": "On magnetic metals in our tests, it missed measured formation enthalpies by 0.08 eV per atom and volumes by 2% on average. Its competing phases and elements may have used any of our builds. Put on one zero, their energies agreed within 0.13 meV per atom in nine of ten, but about one magnetic run in fifty ended in another state."}, "notes": ["A learned potential took the relaxation's first steps, and DFT finished it. No distortion of lower symmetry was looked for, except any that an order of spins or orbitals brings, so the crystal may be unstable against one.", "The hull is built from a list of measured and predicted phases of these elements, in the same method. Most of those were relaxed by a learned potential and then loosely by DFT, which in a few left the potential's cell as it was.", "In our tests the cohesive energies of 22 transition metals missed by 0.4 eV per atom on average, and a compound carries its elements' errors in proportion.", "The states at the Fermi level are averaged over about 0.1 eV.", "Our list of phases has no other structure of this formula, so none was compared.", "r²SCAN puts the magnetic metals Cr, Fe and Co too low in energy beside many of their compounds, so one that has been made can seem unstable, most of all where that element is among its competing phases. In our tests, the formation energies of CoSb, Co₂P, Zr₂Co, HfCo₂, FeGe, FeSi and Cr₃Si lay about 0.1 to 0.2 eV per atom above measured ones, but those of Pt's alloys with Cr or Fe (CrPt₃, FePt, FePt₃ and Fe₃Pt) lay about as far below.", "r²SCAN can give a metal moments that are too large, or that the real one lacks, and can choose the wrong order."], "structure": {"cell": {"a": 3.818, "c": 3.997}, "sites": [["Mg", "1a", 0, 0, 0], ["Co", "2e", 0, 0.5, 0.5], ["Ru", "1c", 0.5, 0.5, 0], ["C", "1d", 0.5, 0.5, 0.5]], "relaxed_in": "r²SCAN", "before_relaxation": {"source": "a calculated one from the Alexandria database", "space_group": "P4/mmm", "cell": {"a": 3.823, "c": 4.026}, "sites": [["Mg", "1a", 0, 0, 0], ["Co", "2e", 0, 0.5, 0.5], ["Ru", "1c", 0.5, 0.5, 0], ["C", "1d", 0.5, 0.5, 0.5]]}}, "values": {"formation_energy_eV_per_atom": 0.033, "energy_above_hull_meV_per_atom": 79, "cohesive_energy_eV_per_atom": 4.98, "band_gap_eV": 0.0, "states_at_fermi_level_per_eV_per_atom": 0.54, "unenhanced_sommerfeld_coefficient_mJ_per_K2_per_mol_of_atoms": 1.27, "density_g_per_cm3": 7.27, "volume_Å3_per_atom": 11.65, "magnetic_order": "antiferromagnetic", "kind_of_order_is_decided_in_this_method": true, "net_moment_μB_per_formula_unit": 0.0, "dimensions_of_bonding": 3, "is_polar": false, "nearest_neighbours_Å": {"Co–C": 1.91, "Ru–C": 2.0, "Mg–Ru": 2.7}, "neighbours": {"Mg": "4 Ru at 2.70 Å and 8 Co at 2.76 Å [cuboctahedron]", "Co": "2 C at 1.91 Å (180° apart), 4 Co at 2.70 Å, 4 Mg at 2.76 Å and 4 Ru at 2.76 Å", "Ru": "2 C at 2.00 Å (180° apart), 4 Mg at 2.70 Å and 8 Co at 2.76 Å", "C": "4 Co at 1.91 Å and 2 Ru at 2.00 Å [CCo₄Ru₂ octahedron]"}, "shortest_distances_of_other_pairs_Å": {"Mg–Mg": 3.82, "Ru–Ru": 3.82}, "lowest_mixture_of_other_formulas": [{"formula": "Co", "share_of_atoms": 0.4}, {"formula": "Mg3Ru2", "space_group": "P4_132", "share_of_atoms": 0.333, "formation_energy_eV_per_atom": -0.138, "structure_is_from": "the Materials Project"}, {"formula": "C", "share_of_atoms": 0.2}, {"formula": "Ru", "share_of_atoms": 0.067}], "energy_above_that_mixture_meV_per_atom": 79}, "notes_on_the_results": {"notes": ["The formation energy is relative to hcp Mg, ferromagnetic fcc Co (lower in r²SCAN than its usual form), hcp Ru and graphite."]}, "run_times": {"relaxation_and_ground_state": ["The learned potential PET-OMat, first guess at the structure, which DFT may not use (5 atoms): 9 s on 4 vCPUs (AMD EPYC).", "r²SCAN single point, 13 runs: from 7 s (5 atoms, 150 k-points, spin-polarised) to 47 s (20 atoms, 160 k-points, spin-polarised, light settings) on 4 vCPUs (AMD EPYC), summing to 3.6 min.", "r²SCAN single point, 3 runs (spin-polarised): from 11 s (10 atoms, 810 k-points) to 18 s (10 atoms, 9×9×9 k-mesh) on 16 vCPUs (AMD EPYC), summing to 42 s.", "r²SCAN relaxation (5 atoms, 640 k-points, spin-polarised, 5 steps): 13 s on 4 vCPUs (AMD EPYC).", "r²SCAN relaxation, 2 runs (10 atoms, spin-polarised, 5 steps): 13 s (7×7×7 k-mesh) and 18 s (810 k-points) on 16 vCPUs (AMD EPYC).", "r²SCAN single point with band energies (10 atoms, 810 k-points, bands at 175 k-points, spin-polarised): 27 s on 16 vCPUs (AMD EPYC).", "Together these used 42 vCPU-minutes."]}}